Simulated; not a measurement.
{"formula": "Pd12Au3Ge", "space_group": "P4/mmm", "property": "magnetic moments under pressure", "method": {"name": "r²SCAN, from cells of slightly less and more volume with the shape and atoms relaxed, at 0 K", "program": "dft", "known_error": "In our tests of r²SCAN on three strongly magnetic metals, the net moment's fall with pressure was within 12% of the measured one in two of them, but three times too small in YFe₂, and in 29 crystals whose d ln m/d ln V was 1 or more, another meta-GGA found no magnetic order in half, and typically differed by a factor of two in the rest."}, "notes": ["The values leave out spin–orbit coupling."], "caution": "The crystal's structure or ground state is in some doubt; see the notes after the results.", "values": {"log_moment_slope_with_log_volume": null, "hydrostatic_bulk_modulus_GPa": 176}, "structure": {"cell": {"a": 3.992, "c": 15.402}, "sites": [["Pd", "1a", 0, 0, 0], ["Pd", "1b", 0, 0, 0.5], ["Pd", "2g", 0, 0, 0.2543], ["Pd", "4i", 0, 0.5, 0.1272], ["Pd", "4i", 0, 0.5, 0.3832], ["Au", "1c", 0.5, 0.5, 0], ["Au", "2h", 0.5, 0.5, 0.2545], ["Ge", "1d", 0.5, 0.5, 0.5]], "relaxed_in": "r²SCAN", "starting_structure": "a calculated one from the Alexandria database"}, "ground_state": {"method": "r²SCAN", "program": "dft", "energy_above_hull_meV_per_atom": 27, "magnetic_order": "ferromagnetic", "kind_of_order_is_decided_in_this_method": false}, "notes_on_the_results": {"notes": ["With 2% less and more volume (steps of 0.02 in ln V), and the shape and atoms relaxed, in the same magnetic order, the pressure changes by +3.72 and −3.31 GPa, which is a bulk modulus of 176 GPa. Each 1% of volume changes a by 0.36% and c by 0.28%.", "The moments are too weak for a slope, at 0.032 μB per atom. From the squeezed cell to the stretched one, the integral of the spin density's size is 0.000, 0.032 and 0.054 μB per atom.", "The remaining notes are on the crystal's structure and ground state.", "The magnetic order is undecided, since a rougher run with opposed spins, which are slight within the atomic spheres, ended near or below parallel spins and wasn't followed up. DFT often gives a metal weak moments that the real one lacks, so this one's may not be real."]}, "run_times": {"this_property": ["r²SCAN relaxation in a fixed cell, 9 runs (16 atoms, 392 k-points, spin-polarised): from 34 s (2 steps) to 2.5 min (3 steps) on 16 vCPUs, summing to 11 min."]}}